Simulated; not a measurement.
{"material": "amorphous Si₇₅Al₂₅ oxide", "family": "silicate, aluminate and oxynitride glasses", "design": {"Al": 25, "Mg": 0, "Sr": 0, "La": 0, "Y": 0, "Sc": 0, "Ta": 0, "Ti": 0, "nitrogen": 0}, "nominal_atomic_percent": {"Si": 26.09, "Al": 8.7, "O": 65.22}, "method": "A learned potential (a NEP fitted to r²SCAN) cooled 16 melts of about 399 atoms from 3950 K at 7 K/ps in LAMMPS. Anions were kept from pairing in the melts, and any percentage of N in the name is of the anions. The densities and neighbours are the potential's, at 300 K, over the 16 that stayed amorphous. The mean coordination counts the anions around a cation, which lie within 2.4 Å of Al and 2.1 Å of Si. The neighbours are counted in the same way. The rest are means over small cells, which the potential quenched faster. r²SCAN in the DFT code relaxed the atoms without spin, in a cell whose volume the potential had set, and HSE06 was run on the result. A gap lies between a cell's highest filled and lowest empty levels at Γ, so tail and defect states count. The formation energy is from the elements' crystals and O₂ and N₂ molecules, with no correction. The quench is many orders of magnitude faster than any real melt's, and the glass has no hydrogen or pores, so a deposited film may be denser or lighter. This composition may crystallise or unmix when it is really melted.", "check_against_measurements": {"summary": "This method's density was compared with 56 measurements on bulk silicate, aluminate and oxynitride glasses, of which 23 were new after the potential's last refit. It was 4% low on average and 11% low at worst, in the only glass with Ta, and a change between two glasses was off by 3.7% (root mean square). Only one glass had Ti, and every one with nitrogen also had Mg, Sr, Sc, Y or La. The number density is the same quantity over the known mean mass, so it has the same errors. No deposited film was compared, and nor was any gap, formation energy or coordination number.", "properties": {"density": {"bar": "met", "least_change_taken_as_resolved": "8%"}, "number density": {"bar": "met", "least_change_taken_as_resolved": "8%"}}}, "density_g_per_cm3": {"mean": 2.287, "standard_error": 0.009}, "atoms_per_nm3": {"mean": 68.502, "standard_error": 0.261}, "mean_coordination": {"mean": 4.022, "standard_error": 0.003}, "formation_energy_ev_per_atom": {"mean": -2.933, "standard_error": 0.004}, "r2scan_gap_ev": {"mean": 4.828, "standard_error": 0.125}, "hse06_gap_ev": {"mean": 5.951, "standard_error": 0.127}, "each_glass_density_g_per_cm3": [2.323, 2.272, 2.291, 2.332, 2.282, 2.308, 2.302, 2.265, 2.342, 2.266, 2.235, 2.233, 2.339, 2.287, 2.263, 2.254], "neighbours": {"Al": {"O": {"number": 4.085, "distance_angstrom": 1.791}}, "Si": {"O": {"number": 4.001, "distance_angstrom": 1.626}}}, "small_cells": {"asked": 6, "relaxed": 6, "with_hse06": 6, "whose_relaxation_ended_early": 0, "with_crystalline_order": 0}, "run_times": ["a learned potential's quench at 7 K/ps in LAMMPS, 4 melts to a run, 4 runs (397 to 402 atoms): 4,032 to 4,140 s each on 4 vCPUs (AMD EPYC).", "a learned potential's quench of 6 small cells in LAMMPS (78 atoms): 218 s on 4 vCPUs (AMD EPYC).", "r²SCAN relaxation, 6 runs (78 to 83 atoms): 25 to 63 s each on 16 vCPUs (AMD EPYC, Intel Xeon).", "r²SCAN single point, 6 runs (78 to 83 atoms): 6 to 11 s each on 16 vCPUs (AMD EPYC, Intel Xeon).", "HSE06 single point, 6 runs (78 to 83 atoms): 12 to 31 s each on 16 vCPUs (AMD EPYC, Intel Xeon)."]}